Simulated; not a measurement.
{"formula": "ZrNi3", "space_group": "P6_3/mmc", "property": "shifts of the vibrations at Γ with pressure", "method": {"name": "harmonic modes at Γ, from force constants by perturbation theory in r²SCAN, in cells with 2% less and more volume, with the shape and atoms relaxed", "program": "The DFT code, with our own scripts for the modes and their slopes", "known_error": "In our only test on a metal, Sb, the slope was nearly twice the measured one, while in 14 insulators without moments, half of 62 measured slopes, all under 10 cm⁻¹ per GPa, were met within 0.4."}, "notes": ["A Grüneisen parameter is −d ln ν/d ln V, and a slope is that times the frequency over the bulk modulus, both at zero pressure and 0 K.", "In our tests, two codes' Grüneisen parameters differed by up to 0.15 for lines above 170 cm⁻¹, and mostly by up to 0.4 for those from 90 to 150, and none under 90 was compared. For a line near 90 cm⁻¹ that pressure softens fast, they were −5.9 and −4.4.", "In our tests on 20 non-magnetic metals in r²SCAN, 1.5 times the k-points along each axis changed the highest line's Grüneisen parameter by 3% or less in 18, and by 10 and 14% in the other two.", "The k-points can move a metal's low modes far: in our tests a denser mesh raised one by half in one metal, and made a large imaginary one real in another."], "caution": "Some of these results are doubtful; see the notes after them.", "values": {"highest_mode_slope_cm-1_per_GPa": 3.0, "highest_mode_gruneisen_parameter": 2.1, "least_gruneisen_parameter_of_modes_from_50_cm-1": 1.26, "modes": [{"frequency_cm-1": 127, "symmetry": "E2g", "allowed_in": "Raman", "gruneisen_parameter": 1.4, "slope_cm-1_per_GPa": 0.9, "kinetic_energy_and_motion": "Zr 58%, Ni 42%"}, {"frequency_cm-1": 140, "symmetry": "B1g", "allowed_in": "neither Raman nor infrared", "gruneisen_parameter": 1.7, "slope_cm-1_per_GPa": 1.2, "kinetic_energy_and_motion": "Zr 85%"}, {"frequency_cm-1": 171, "symmetry": "E2g", "allowed_in": "Raman", "gruneisen_parameter": 1.26, "slope_cm-1_per_GPa": 1.1, "kinetic_energy_and_motion": "Ni 87%"}, {"frequency_cm-1": 175, "symmetry": "E1g", "allowed_in": "Raman", "gruneisen_parameter": 1.56, "slope_cm-1_per_GPa": 1.5, "kinetic_energy_and_motion": "Ni 100%"}, {"frequency_cm-1": 187, "symmetry": "A2g", "allowed_in": "neither Raman nor infrared", "gruneisen_parameter": 1.42, "slope_cm-1_per_GPa": 1.4, "kinetic_energy_and_motion": "Ni 100%"}, {"frequency_cm-1": 191, "symmetry": "E1u", "allowed_in": "infrared", "gruneisen_parameter": 1.61, "slope_cm-1_per_GPa": 1.6, "kinetic_energy_and_motion": "Ni 65%, Zr 35%"}, {"frequency_cm-1": 197, "symmetry": "A2u", "allowed_in": "infrared", "gruneisen_parameter": 1.94, "slope_cm-1_per_GPa": 2.0, "kinetic_energy_and_motion": "Zr 66%, Ni 34%"}, {"frequency_cm-1": 221, "symmetry": "B1u", "allowed_in": "neither Raman nor infrared", "gruneisen_parameter": 1.69, "slope_cm-1_per_GPa": 2.0, "kinetic_energy_and_motion": "Ni 100%"}, {"frequency_cm-1": 227, "symmetry": "E2u", "allowed_in": "neither Raman nor infrared", "gruneisen_parameter": 1.91, "slope_cm-1_per_GPa": 2.3, "kinetic_energy_and_motion": "Ni 100%"}, {"frequency_cm-1": 239, "symmetry": "B2u", "allowed_in": "neither Raman nor infrared", "gruneisen_parameter": 1.94, "slope_cm-1_per_GPa": 2.5, "kinetic_energy_and_motion": "Ni 100%"}, {"frequency_cm-1": 244, "symmetry": "E1u", "allowed_in": "infrared", "gruneisen_parameter": 2.05, "slope_cm-1_per_GPa": 2.7, "kinetic_energy_and_motion": "Ni 69%, Zr 31%"}, {"frequency_cm-1": 250, "symmetry": "A1g", "allowed_in": "Raman", "gruneisen_parameter": 2.01, "slope_cm-1_per_GPa": 2.7, "kinetic_energy_and_motion": "Ni 100%"}, {"frequency_cm-1": 256, "symmetry": "E2g", "allowed_in": "Raman", "gruneisen_parameter": 2.19, "slope_cm-1_per_GPa": 3.0, "kinetic_energy_and_motion": "Ni 70%, Zr 30%"}, {"frequency_cm-1": 263, "symmetry": "B1g", "allowed_in": "neither Raman nor infrared", "gruneisen_parameter": 2.1, "slope_cm-1_per_GPa": 3.0, "kinetic_energy_and_motion": "Ni 85%"}], "bulk_modulus_GPa": 187, "percent_change_of_axes_for_1_percent_of_volume": {"a": 0.36, "c": 0.29}}, "structure": {"cell": {"a": 5.269, "c": 4.267}, "sites": [["Zr", "2c", "1/3", "2/3", 0.25], ["Ni", "6h", 0.8448, 0.6896, 0.25]], "relaxed_in": "r²SCAN", "starting_structure": "a measured one from the Crystallography Open Database"}, "ground_state": {"method": "r²SCAN", "program": "dft", "energy_above_hull_meV_per_atom": 0, "magnetic_order": "none"}, "notes_on_the_results": {"notes": ["If it's really a metal, free electrons largely hide the infrared lines.", "A separate calculation of its harmonic spectrum, by frozen waves, found no imaginary mode at its own wavevectors."]}, "run_times": {"this_property": ["r²SCAN relaxation in a fixed cell, 5 runs (8 atoms, 1,200 k-points): from 7 s (1 step) to 12 s (3 steps) on 16 vCPUs (AMD EPYC), summing to 47 s.", "r²SCAN DFPT Γ-point phonons with their ground state, 3 runs (8 atoms, 1,200 k-points): 11 to 12 min each on 16 vCPUs (AMD EPYC), summing to 35 min.", "Together these used 9.6 vCPU-hours."]}}